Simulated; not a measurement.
{"formula": "Ba2PdPt4Sn3", "space_group": "P-4m2", "property": "Mössbauer parameters", "of": {"nucleus": "119Sn"}, "method": {"name": "r²SCAN", "program": "dft", "known_error": "In our tests its isomer shifts missed 27 measured ones by 0.12 mm/s on average, and its splittings were typically a quarter off, and too large for tin(II)."}, "notes": ["The parameters are for atoms at rest. Velocities are for the γ ray of 23.87 keV. The splitting has the sign of eQVzz, for the excited level's tabulated quadrupole moment Q of −132 mb (Stone, IAEA, INDC(NDS)-0833, 2021). A site's number counts its element's sites in the structure's order.", "The isomer shift is against CaSnO₃ or SnO₂, from the density at the nucleus by a straight line that is fitted to the measured shifts of 27 sites. How well it ranks similar crystals hasn't been tested.", "Spin–orbit coupling is left out, which can move the gradients at and beside Pt and Sn. In our tests it moved some heavy elements' by next to nothing, and Bi's in Bi₂Se₃ by over half."], "structure": {"cell": {"a": 4.636, "c": 10.937}, "sites": [["Ba", "2g", 0, 0.5, 0.2428], ["Pd", "1a", 0, 0, 0], ["Pt", "1c", 0.5, 0.5, 0.5], ["Pt", "1d", 0, 0, 0.5], ["Pt", "2g", 0, 0.5, 0.8667], ["Sn", "1b", 0.5, 0.5, 0], ["Sn", "2g", 0, 0.5, 0.6227]], "relaxed_in": "r²SCAN", "starting_structure": "a calculated one from the Alexandria database"}, "values": {"sites": {"Sn1": {"isomer_shift_mm_per_s": 1.98, "quadrupole_splitting_mm_per_s": 0.76, "Vzz_1e21_V_per_m2": -9.12, "asymmetry": 0, "Vzz_axis": "along c"}, "Sn2": {"isomer_shift_mm_per_s": 1.7, "quadrupole_splitting_mm_per_s": 0.38, "Vzz_1e21_V_per_m2": -4.53, "asymmetry": 0.26, "Vzz_axis": "along c (towards a neighbouring Pt)"}}, "mean_isomer_shift_mm_per_s": 1.8}, "ground_state": {"method": "r²SCAN", "program": "dft", "energy_above_hull_meV_per_atom": 71, "magnetic_order": "none"}, "notes_on_the_results": {"notes": ["By Löwdin's projections, Sn1's valence shell holds 1.44 s and 2.63 p electrons, of which the p orbital along the axis of Vzz holds 0.92 electrons, and the two across it 0.85 each on average; Sn2's valence shell holds 1.38 s and 2.72 p electrons, of which the p orbital along the axis of Vzz holds 0.93 electrons, and the two across it 0.90 each on average. These counts move charge from anions to cations, so they compare only between sites with like neighbours, and to about 0.03 electron. In our tests an imbalance of under 0.2 electron followed the gradient poorly. In a few test crystals an s electron was worth about +3.6 mm/s of shift, and a p electron −0.4."]}, "run_times": {"this_property": ["r²SCAN single point with electric field gradients (10 atoms, 1,620 k-points): 37 s on 16 vCPUs (AMD EPYC).", "r²SCAN single point with electric field gradients (10 atoms, 784 k-points): 2.0 min on 4 vCPUs (Intel Xeon).", "r²SCAN single point (10 atoms, 384 k-points): 32 s on 4 vCPUs (AMD EPYC).", "Together these used 20 vCPU-minutes."]}}